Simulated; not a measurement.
{"formula": "Mg2Ni2Ta2O9", "space_group": "P-3c1", "property": "band gap", "method": {"name": "HSE06, without phonons or spin–orbit coupling, but for the values that name the coupling", "program": "dft", "known_error": "In our tests on 44 magnetic insulators of 3d metals, HSE06 missed the measured gap, mostly an edge of absorption, by 0.7 eV on average, and was usually too wide."}, "notes": ["Excitations within a partly filled d shell can absorb light far below this gap.", "That is with the moments along c, and is only an estimate, since a magnet's band edges may be other states in the two methods.", "The remaining notes are on the crystal's structure and ground state.", "r²SCAN+U can choose the wrong magnetic order, or give one to a crystal that really has none."], "caution": "The crystal's structure or ground state is in some doubt; see the notes after the results.", "structure": {"cell": {"a": 5.145, "c": 13.957}, "sites": [["Mg", "4d", "1/3", "2/3", 0.1909], ["Ni", "4d", "1/3", "2/3", 0.4878], ["Ta", "4c", 0, 0, 0.1422], ["O", "6f", 0.2884, 0, 0.25], ["O", "12g", 0.0261, 0.3473, 0.5844]], "relaxed_in": "r²SCAN+U (U = 2.4 eV on Ni)", "starting_structure": "a calculated one from the Materials Project"}, "values": {"band_gap_eV": 5.09, "gap_type": "direct", "valence_top_at": "K", "conduction_bottom_at": "K", "least_direct_gap_eV": 5.09, "band_gap_with_spin_orbit_eV": 5.03, "sizes_of_the_largest_moments_within_atomic_spheres_μB": {"Ni": 1.73}}, "ground_state": {"method": "r²SCAN+U", "program": "dft", "energy_above_hull_meV_per_atom": 20, "band_gap_eV": 3.99, "band_gap_with_spin_orbit_eV": 3.92, "magnetic_order": "antiferromagnetic"}, "notes_on_the_results": {"notes": ["The gap with spin–orbit coupling is HSE06's, less the 0.06 eV that the coupling takes from the gap in r²SCAN+U on this structure.", "The remaining notes are on the crystal's structure and ground state.", "In rougher runs, whose k-points may differ, another magnetic order lies only 1.6 meV per Ni above the one that is given, and has a gap in r²SCAN+U that is about 0.4 eV narrower."]}, "run_times": {"this_property": ["HSE06 single point with band energies (30 atoms, 36 k-points, bands at 3 k-points, spin-polarised): 3.8 min on 16 vCPUs (Intel Xeon)."]}}